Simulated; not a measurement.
{"formula": "C34H32Cl4CuN6O2", "space_group": "P-1", "property": "magnetic ground state among collinear orders", "method": {"name": "r²SCAN+rVV10", "program": "dft", "known_error": "On insulators without a U in our tests, it told rightly whether a magnet has a net moment or is an antiferromagnet in 124 of 135, missed measured ordered moments by 0.4 μB on average, and gave an order to 9 of 22 that really have none. Its competing phases and elements may have used any of our builds. Put on one zero, their energies agreed within 0.13 meV per atom in nine of ten, but about one magnetic run in fifty ended in another state."}, "notes": ["The moments are spins alone, and a site's is that within a sphere whose radius is about 0.4 of its atom's shortest bond.", "A label such as N1 counts that element's sites, in the structure's order.", "r²SCAN binds monovalent Cu in halides too weakly against divalent Cu and the metal, by 0.3 to 0.5 eV for each Cu atom in our tests against measurement. So it makes the real CuCl, CuBr and CuI unstable, and halides with less Cu too stable.", "Without a U, the gap in r²SCAN+rVV10 of a compound with moments on an open d shell can be several times too narrow."], "caution": "Some of these results are doubtful; see the notes after them.", "structure": {"cell": {"a": 7.148, "b": 8.18, "c": 14.511, "alpha": 98.41, "beta": 101.74, "gamma": 98.52}, "sites": [["N", "2i", 0.1286, 0.8064, 0.021], ["N", "2i", 0.1355, 0.746, 0.0999], ["N", "2i", 0.2204, 0.6126, 0.0899], ["H", "2i", 0.1103, 0.745, 0.6822], ["H", "2i", 0.0769, 0.2278, 0.7747], ["H", "2i", 0.1547, 0.9556, 0.7443], ["H", "2i", 0.128, 0.2513, 0.4604], ["H", "2i", 0.1632, 0.55, 0.2145], ["H", "2i", 0.2115, 0.0444, 0.1865], ["H", "2i", 0.2286, 0.3892, 0.1392], ["H", "2i", 0.253, 0.5254, 0.5759], ["H", "2i", 0.2868, 0.6598, 0.8261], ["H", "2i", 0.3283, 0.4783, 0.9813], ["H", "2i", 0.3361, 0.8762, 0.8797], ["H", "2i", 0.3325, 0.9028, 0.5629], ["H", "2i", 0.4145, 0.2732, 0.8654], ["H", "2i", 0.4081, 0.4239, 0.3315], ["H", "2i", 0.4607, 0.2201, 0.5361], ["H", "2i", 0.4612, 0.9934, 0.7386], ["Cu", "1a", 0, 0, 0], ["C", "2i", 0.0538, 0.8343, 0.7288], ["C", "2i", 0.1468, 0.1475, 0.3185], ["C", "2i", 0.1461, 0.3732, 0.6699], ["C", "2i", 0.1903, 0.3017, 0.7508], ["C", "2i", 0.2093, 0.7133, 0.9595], ["C", "2i", 0.2187, 0.1976, 0.417], ["C", "2i", 0.2311, 0.7581, 0.8665], ["C", "2i", 0.2663, 0.5854, 0.0038], ["C", "2i", 0.2645, 0.0801, 0.2632], ["C", "2i", 0.2631, 0.5236, 0.169], ["C", "2i", 0.2895, 0.4708, 0.6394], ["C", "2i", 0.3828, 0.3303, 0.8023], ["C", "2i", 0.406, 0.1805, 0.4595], ["C", "2i", 0.4504, 0.0612, 0.3055], ["C", "2i", 0.4714, 0.5699, 0.2257], ["C", "2i", 0.4803, 0.4985, 0.6918], ["C", "2i", 0.4778, 0.8882, 0.5962], ["O", "2i", 0.0459, 0.7779, 0.8162], ["Cl", "2i", 0.0948, 0.658, 0.3943], ["Cl", "2i", 0.2922, 0.156, 0.0051]], "relaxed_in": "r²SCAN+rVV10", "starting_structure": "a measured one from the Crystallography Open Database"}, "values": {"magnetic_order": "ferromagnetic", "kind_of_order_is_decided_in_this_method": false, "net_moment_μB_per_formula_unit": 1.0, "magnetisation_T": 0.014, "site_moments_μB": {"N1": 0.05, "Cu": 0.6, "Cl2": 0.1}, "list_of_orders": [{"order": "spins opposed in all of the Cu–Cu pairs at 7.15 Å, all at 8.18 Å and all at 14.51 Å", "energy_meV_per_magnetic_atom": -0.4}, {"order": "spins opposed in all of the Cu–Cu pairs at 7.15 Å, all at 8.18 Å and none at 14.51 Å", "energy_meV_per_magnetic_atom": -0.4}, {"order": "spins opposed in none of the Cu–Cu pairs at 7.15 Å, all at 8.18 Å and all at 14.51 Å", "energy_meV_per_magnetic_atom": -0.3}, {"order": "spins opposed in none of the Cu–Cu pairs at 7.15 Å, all at 8.18 Å and none at 14.51 Å", "energy_meV_per_magnetic_atom": -0.3}, {"order": "parallel spins", "energy_meV_per_magnetic_atom": 0}]}, "ground_state": {"method": "r²SCAN+rVV10", "program": "dft", "energy_above_hull_meV_per_atom": 284}, "notes_on_the_results": {"notes": ["By their coarse meshes of k-points, the list's energies can be several meV off.", "Its volume ends 7% smaller than in the measured structure from which it began. The calculation leaves out thermal and zero-point expansion.", "The magnetic order is undecided, since the lowest states are too close to rank with confidence. One of them has opposed spins and no net moment, and the values are for another. The spins lie 7.1 Å or more apart and hardly couple, so they would be paramagnetic at all but the lowest temperatures.", "No state is clearly lower than this one, of those found from nine collinear starts. The list's distances and energies, per Cu, are from rougher runs with fewer k-points, on the structure relaxed from parallel spins. With the full k-points, and relaxed only where that promised a gain, the best other state lies 0.4 meV per Cu lower. That is so slight that parallel spins are shown by convention. The gap depends on the order: in r²SCAN+rVV10 and on the same k-points, another state, with opposed spins and no net moment, has a gap that is 0.10 eV wider. The list leaves out further states, from −0.2 up."]}}